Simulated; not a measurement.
{"formula": "RbMnVO4", "space_group": "P6_3", "property": "orbital make-up of the electronic states", "method": {"name": "r²SCAN+U (U = 1.7 eV on Mn and 1 eV on V), with Löwdin's projections of the states", "program": "our DFT code", "known_error": "In our tests on eleven compounds of Cr to Ni, VASP's U, which acts on other orbitals than our DFT code's, gave the d states 1 to 9 points more of the valence edge, in one made the lowest empty state another band's, and moved the d states' centre up by up to 0.4 eV and the anion's p down by up to 0.6 in the five where those were compared, while another choice of orbitals often changes a share by 10 to 60% of itself."}, "notes": ["Our DFT code projects the states on free atoms' orbitals, made orthogonal by Löwdin's method, and our own script averages over energy, so counts and shares are approximate.", "A shell's centre is the mean energy of the middle 80% of its filled states, over all its element's atoms, and its marks are the means around their 10% and 90% points. Its count includes its share of the bonds, so a formally empty shell has one too.", "What a shell has below the lowest energy that is counted, as in the 2s bands of N, O and F, is left out, so its count can be short.", "Energies are from the valence-band top, and states are counted down to −12 eV, or −17 for Rb 4p. A shell may have gaps between its marks, so its centre is a mean and needn't be a level. Weight in a distant band can pull a mark far out, and the centre too.", "The U lowers the filled states of the shell that it acts on and raises the empty ones, so these figures depend on its size.", "The shares of the highest filled and the lowest empty state are means over any states that are degenerate with them. Those within 0.3 eV can differ, since a flatter band nearby can outweigh that state.", "The rest of the states lies in shells that aren't named, such as most elements' outer s, or in no orbital, as between the atoms. Most metals' empty p shells aren't projected on, so their neighbours' counts and shares take in part of that weight.", "These states are calculated without spin–orbit coupling, which would split Rb 4p.", "The remaining notes are on the crystal's structure and ground state.", "In our tests on oxides of divalent Mn or Ni, the gap in r²SCAN with a U was mostly too narrow, by up to 1.8 eV.", "r²SCAN+U can choose the wrong magnetic order, or give one to a crystal that really has none."], "caution": "The crystal's structure or ground state is in some doubt; see the notes after the results.", "structure": {"cell": {"a": 11.269, "c": 9.006}, "sites": [["Rb", "2a", 0, 0, 0], ["Rb", "6c", 0.0425, 0.5157, 0.4802], ["Mn", "2b", "1/3", "2/3", 0.8146], ["Mn", "6c", 0.1651, 0.8365, 0.1796], ["V", "2b", "1/3", "2/3", 0.226], ["V", "6c", 0.1604, 0.8283, 0.7872], ["O", "2b", "1/3", "2/3", 0.038], ["O", "6c", 0.0125, 0.1914, 0.7614], ["O", "6c", 0.0315, 0.7114, 0.6757], ["O", "6c", 0.1124, 0.7803, 0.9673], ["O", "6c", 0.1727, 0.4832, 0.7512], ["O", "6c", 0.2351, 0.7318, 0.2942]], "relaxed_in": "r²SCAN+U (U = 1.7 eV on Mn and 1 eV on V)", "starting_structure": "a calculated one from the Materials Project"}, "values": {"filled_shells": {"Rb 4p": {"electrons_per_atom": 6.0, "centre_eV": -9.84, "lower_mark_eV": -9.9, "upper_mark_eV": -9.8}, "Mn 3d": {"electrons_per_atom": 5.1, "centre_eV": -2.31, "lower_mark_eV": -4.8, "upper_mark_eV": -0.5}, "V 3d": {"electrons_per_atom": 3.0, "centre_eV": -4.17, "lower_mark_eV": -5.0, "upper_mark_eV": -2.2}, "O 2p": {"electrons_per_atom": 5.0, "centre_eV": -3.25, "lower_mark_eV": -4.8, "upper_mark_eV": -1.3}}, "shares_within_0.3_eV_of_the_valence_band_top_percent": {"Mn 3d": 48, "O 2p": 45, "V 3d": 3, "the rest": 4}, "shares_within_0.3_eV_of_the_conduction_band_bottom_percent": {"V 3d": 66, "O 2p": 22, "Mn 3d": 5, "the rest": 7}, "shares_of_the_highest_filled_state_percent": {"Mn 3d": 49, "O 2p": 46, "V 3d": 1, "the rest": 4}, "shares_of_the_lowest_empty_state_percent": {"V 3d": 69, "O 2p": 20, "the rest": 11}, "other_spins_edge_below_the_valence_band_top_eV": 0.65, "other_spins_edge_above_the_conduction_band_bottom_eV": 0.07, "top_and_bottom_have_opposite_spins": false}, "ground_state": {"method": "r²SCAN+U", "program": "our DFT code", "energy_above_hull_meV_per_atom": 0, "magnetic_order": "ferrimagnetic", "kind_of_order_is_decided_in_this_method": false}, "notes_on_the_results": {"notes": ["The highest energy at which Rb 4p holds most of the states is −9.75 eV, and the next band begins 4.50 eV above that.", "The remaining notes are on the crystal's structure and ground state.", "The magnetic order is undecided, since the lowest states are too close to rank with confidence.", "The gap depends on the order: in r²SCAN+U and on the same k-points, another state, with opposed spins and no net moment, has a gap that is 0.19 eV wider."]}, "run_times": {"this_property": ["Our DFT code, r²SCAN+U single point with density of states (56 atoms, 3×3×3 k-mesh, 6×6×6 k-mesh for the density of states, spin-polarised): 13 min on 16 vCPUs (AMD EPYC)."]}}